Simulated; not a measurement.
{"formula": "Na6CaBr8", "space_group": "Fm-3m", "property": "electric field gradients and quadrupole couplings", "method": {"name": "r²SCAN+rVV10", "program": "dft", "known_error": "In our tests on 74 crystals, 83 quadrupole couplings of various elements lay typically 10% from the measured ones, and within 25% four times in five, though small ones can be far off."}, "notes": ["The gradients are for atoms at rest. Vzz is the tensor's principal value of largest size. A coupling is the size of eQVzz/h, for the isotope's tabulated quadrupole moment Q (Stone, IAEA, INDC(NDS)-0833, 2021). A site's number counts its element's sites in the structure's order.", "The remaining notes are on the crystal's structure and ground state.", "The gap of a halide in r²SCAN+rVV10 is typically 25 to 35% too narrow, by our tests."], "values": {"sites": {"Na": {"Vzz_1e21_V_per_m2": 0.025, "asymmetry": 0.26, "isotope": "23Na", "quadrupole_coupling_size_MHz": 0.063, "highest_NQR_line_MHz": 0.032}, "Ca": {"Vzz_1e21_V_per_m2": 0.0}, "Br1": {"Vzz_1e21_V_per_m2": 0.0}, "Br2": {"Vzz_1e21_V_per_m2": -0.95, "asymmetry": 0.0, "Vzz_axis": "along ⟨100⟩ (towards a neighbouring Ca)", "isotope": "79Br", "quadrupole_coupling_size_MHz": 7.12, "highest_NQR_line_MHz": 3.56}}}, "structure": {"cell": {"a": 11.808}, "sites": [["Na", "24d", 0, 0.25, 0.25], ["Ca", "4a", 0, 0, 0], ["Br", "8c", 0.25, 0.25, 0.25], ["Br", "24e", 0.2441, 0, 0]], "relaxed_in": "r²SCAN+rVV10", "starting_structure": "a calculated one from the Alexandria database"}, "ground_state": {"method": "r²SCAN+rVV10", "program": "dft", "energy_above_hull_meV_per_atom": 1, "magnetic_order": "none"}, "notes_on_the_results": {"notes": ["By Löwdin's projections, Br2's p orbital along the axis of Vzz holds 1.87 electrons, and the two across it 1.89 each on average. These counts move charge from anions to cations, so they compare only between sites with like neighbours, and to about 0.03 electron. In our tests an imbalance of under 0.2 electron followed the gradient poorly."]}, "run_times": {"this_property": ["r²SCAN+rVV10 single point with electric field gradients (15 atoms, 5×5×5 k-mesh): 16 s on 4 vCPUs (Intel Xeon).", "r²SCAN+rVV10 single point (15 atoms, 5×5×5 k-mesh): 20 s on 4 vCPUs (Intel Xeon).", "Together these used 2.4 vCPU-minutes."]}}